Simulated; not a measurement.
{"formula": "La3Ga5ZrO14", "space_group": "P321", "property": "Pockels effect", "method": {"name": "r²SCAN perturbation theory for χ⁽²⁾, the Raman tensors, the Born charges and the vibrations at Γ, in a clamped cell at 0 K and at low optical frequency", "program": "The DFT code, with our own scripts for combining those by Veithen, Gonze and Ghosez's formula", "known_error": "The error of these figures isn't known, since our tests against measurement counted no such run."}, "notes": ["The remaining notes are on the crystal's structure and ground state.", "The gap in r²SCAN is typically 20 to 30% too narrow, by our tests."], "values": {"largest_r_pm_per_V": null, "largest_n3r_pm_per_V": null, "largest_n3r_over_the_permittivity_along_the_field_pm_per_V": null}, "structure": {"cell": {"a": 8.301, "c": 5.168}, "sites": [["La", "3e", 0.4267, 0, 0], ["Ga", "2d", "1/3", "2/3", 0.469], ["Ga", "3f", 0.7529, 0, 0.5], ["Zr", "1a", 0, 0, 0], ["O", "2d", "1/3", "2/3", 0.818], ["O", "6g", 0.083, 0.2295, 0.7551], ["O", "6g", 0.1467, 0.6875, 0.3032]], "relaxed_in": "r²SCAN", "starting_structure": "a calculated one from the Materials Project"}, "ground_state": {"method": "r²SCAN", "program": "dft", "energy_above_hull_meV_per_atom": 4, "magnetic_order": "none"}, "notes_on_the_results": {"notes": ["This run failed a check, so its figures are only in these notes, as calculated, and aren't given as values. The clamped permittivity, which follows the same vibrations, rests on a polar vibration so soft, at 29 cm⁻¹, that a small error in the forces would change it by more than a fifth. That vibration's kinetic energy is 63% O and 26% La.", "The electrons' response keeps r²SCAN's own gap, which is about 4.5 eV on its k-mesh, though a mesh can miss the band edges. The cell is clamped, as above its acoustic resonances, so the part that a piezoelectric strain adds is left out.", "r in pm/V, with its electrons' and its ions' parts in brackets, and x along a and z along c: r₁₁ = +2.56 (+0.56, +2.00), r₄₁ = +0.74 (0.00, +0.74), and symmetry gives the rest.", "The largest coefficient for any polarisation of the light and direction of the field is 2.75 pm/V, for light polarised at θ = 75° from z and φ = 30° from x, and a field along b. The clamped permittivity along that field is 19.2.", "Of that coefficient, taken as positive, the electrons give +0.52 pm/V and the ions +2.23. The ions' largest parts come from the vibrations at 172 cm⁻¹ (+0.64 pm/V, with its kinetic energy 41% on Ga, 40% on O and 18% on La), 104 cm⁻¹ (−0.46 pm/V, with 41% on La, 31% on Ga and 24% on O) and 87 cm⁻¹ (+0.42 pm/V, with 79% on La).", "The electrons' refractive index n at low frequency is 1.957 for light polarised across c and 1.983 along it. A field E changes the refractive index n by −n³rE/2.", "The product n³r reaches 20.7 pm/V, for about the same light and field as r.", "The ratio of n³r to the clamped permittivity along the field reaches 1.08 pm/V, for about the same light and field as r."]}, "run_times": {"this_property": ["r²SCAN DFPT Raman tensors and χ⁽²⁾ with their ground state (23 atoms, 12 k-points, 36-point k-mesh for the density and further k-points of its own for the field's response): 95 s on 16 vCPUs (AMD EPYC).", "r²SCAN DFPT Γ-point phonons, permittivity and Born charges with their ground state (23 atoms, 36 k-points, further k-points of its own for the field's response): 6.8 min on 4 vCPUs (Intel Xeon Platinum 8175M).", "Together these used 52 vCPU-minutes."]}}